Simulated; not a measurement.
{"formula": "Fe2P", "space_group": "Amm2", "property": "relaxed structure and ground state", "method": {"name": "LAK", "program": "VASP 6.6.1", "in_general": "The crystal is relaxed with density functional theory in VASP, a plane-wave PAW code, using LAK, a meta-GGA functional, with spin. DFT starts from a learned potential's guess (PET-MAD or PET-OMat) where that lies near the starting structure, and from the starting structure too where the guess goes far. A few collinear magnetic orders are tried wherever a moment survives, and the relaxation keeps the starting symmetry unless such an order lowers it. All this is at 0 K, for perfectly ordered crystals, without zero-point energy, spin–orbit coupling, a Hubbard U or long-range dispersion forces. VASP gives the energies, forces and stresses, and our own optimiser moves the atoms and the cell, with the stress corrected for the finite cutoff."}, "caution": "Some of these results are doubtful; see the notes after them.", "values": {"volume_Å3_per_atom": 12.45, "density_g_per_cm3": 6.34, "formation_energy_eV_per_atom": -0.122, "band_gap_eV": 0.0, "magnetic_order": "antiferromagnetic", "net_spin_moment_μB_per_formula_unit": 0.0, "largest_atomic_spin_moment_μB": 3.14}, "structure": {"cell": {"a": 3.303, "b": 10.906, "c": 6.224}, "sites": [["Fe", "2a", 0, 0, 0], ["Fe", "2b", 0.5, 0, 0.3229], ["Fe", "4d", 0, 0.1891, 0.3807], ["Fe", "4e", 0.5, 0.1284, 0.7109], ["P", "2a", 0, 0, 0.5957], ["P", "4e", 0.5, 0.1741, 0.0735]], "relaxed_in": "LAK", "starting_structure": "a measured one from the Crystallography Open Database", "before_relaxation": {"space_group": "P-62m", "cell": {"a": 5.868, "c": 3.458}, "sites": [["Fe", "3f", 0.404, 0, 0], ["Fe", "3g", 0.745, 0, 0.5], ["P", "1a", 0, 0, 0], ["P", "2d", "1/3", "2/3", 0.5]]}}, "measured": ["Measured at 295 K, in space group P-62m: a = 5.868 Å and c = 3.458 Å (Fujii et al., Journal of the Physical Society of Japan, 1979; COD 9012615). The relaxed volume is 8.7% larger. The relaxed crystal is less symmetric than the measured one: its cell's shape differs by strains of up to 7.4%, and its atoms are displaced by up to 0.13 Å."], "notes_on_the_results": {"notes": ["Relaxed Fe₂P: space group Amm2, 9 atoms in the primitive cell, 12.45 Å³ per atom, 6.34 g/cm³", "The crystal began in space group P-62m with 9 atoms in the primitive cell, and lost some of that symmetry.", "Neighbours: Fe1 has 5 P (1 at 2.52 and 4 at 2.56 Å) and 6 Fe (2 at 2.60 and 4 at 2.81 Å). Fe2 has 4 P (2 at 2.37 and 2 at 2.45 Å) and 8 Fe (2 at 2.60, 4 at 2.67 and 2 at 2.79 Å) [FeP₄ tetrahedron, angles 88 to 117°]. Fe3 has 5 P (1 at 2.46 and 4 at 2.53 Å) and 6 Fe (2 at 2.67, 2 at 2.72 and 2 at 2.79 Å). Fe4 has 4 P (2 at 2.28, 1 at 2.31 and 1 at 2.32 Å) and 8 Fe at 2.72 to 2.81 Å [FeP₄ tetrahedron, angles 93 to 117°]. P1 has 9 Fe at 2.28 to 2.52 Å [PFe₉ tricapped trigonal prism]. P2 has 9 Fe at 2.31 to 2.56 Å.", "Formation energy: −0.122 eV per atom, from ferromagnetic bcc Fe (space group Im-3m) and black P (space group Cmce; measured enthalpies usually start from red P or else from white P, which lies higher).", "Magnetism: antiferromagnetic, with no net moment. Spins are parallel out to 2.72 Å, and opposed in all of the Fe3–Fe4 pairs at 2.79 Å and in none of the Fe4–Fe4 pairs at 2.80 Å. The moments within atomic spheres, whose radii are about 0.4 of each atom's shortest bond and so grow with it, are Fe1 ±3.14, Fe3 ±3.09, Fe2 ±2.74, Fe4 ±2.29, P2 ±0.03 μB.", "This is the lowest state found from 28 collinear starts. On one structure from earlier in the search, far from the final one, rougher runs with fewer k-points give the states these energies in meV per Fe, by the share of Fe–Fe pairs that are opposed: this order (2/9 at 2.73 Å), −11.3; parallel, 0; 4/9 at 2.73 Å, +73; 5/9 at 2.73 Å, +92; all at 2.73 Å, +233. With each relaxed and with the full k-points, this state lies 31 meV per Fe below parallel spins. The list leaves out further states, from +132 up.", "By our own fit to the orders' energies, the couplings compete. So a non-collinear order, which this search leaves out, may be lower.", "This order ends lower than in the list, after a relaxation that shifts atoms by up to 0.13 Å.", "Band gap (LAK): none, so it is a metal. The density of states at the Fermi level, averaged over about 0.1 eV, is 0.40 per eV per atom."], "on_the_method": {"caveats": ["By our own fit to the orders' energies, the couplings compete. So a non-collinear order, which this search leaves out, may be lower."]}}, "run_times": {"this_calculation": ["VASP, LAK single point, 23 runs (9 atoms, light settings): from 4.4 min (243 k-points) to 77 min (243 k-points, spin-polarised) on 4 vCPUs (AMD EPYC), summing to 4.8 h.", "VASP, LAK single point, 19 runs (spin-polarised): from 4.6 min (9 atoms, 243 k-points, light settings) to 45 min (18 atoms, 162 k-points, light settings) on 16 vCPUs, summing to 5.0 h.", "The learned potential PET-OMat, finite-difference Hessian to precondition DFT's relaxation, 15 runs: from 7 s (9 atoms) to 15 s (18 atoms) on 4 vCPUs, summing to 3.1 min.", "VASP, LAK relaxation, 14 runs (spin-polarised): from 13 min (9 atoms, 225 k-points, 3 steps) to 2.7 h (9 atoms, 243 k-points, 10 steps) on 16 vCPUs, summing to 14 h.", "VASP, LAK relaxation (18 atoms, 210 k-points, spin-polarised, 4 steps): 47 min on 32 vCPUs (AMD EPYC).", "VASP, LAK single point with band energies (18 atoms, 210 k-points, bands at 124 k-points, spin-polarised): 45 min on 16 vCPUs (AMD EPYC).", "Together these used 364 vCPU-hours."]}}